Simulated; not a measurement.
{"formula": "Sr2Ir5B4", "space_group": "Fmmm", "property": "surface energy and work function", "of": {"face": "(1 1 1)", "termination": "half a plane of Ir, with Sr at 0.64 Å beneath it as cut"}, "method": {"name": "r²SCAN on a slab", "program": "dft", "known_error": "In our r²SCAN tests, work functions were 0.2 eV too low on average and up to 0.7 (37 faces of 16 crystals), and five elements' mean surface energies within 21% of measurement; compounds' are untested."}, "notes": ["The surface stress is rough: in our test on one face of a metal, it went from 0.8 to 1.9 N/m with the mesh and the thickness.", "The cut leaves half of one plane on each side, and a face that ends in a whole plane can have very different values.", "The slab is bare and stoichiometric. A learned potential (PET-OMat) chose its cut and starting positions, from which r²SCAN relaxed it. A reconstruction may have been missed, and no other thickness was tried.", "The values leave out spin–orbit coupling."], "structure": {"cell": {"a": 5.563, "b": 10.104, "c": 11.3}, "sites": [["Sr", "8i", 0, 0, 0.3577], ["Ir", "4a", 0, 0, 0], ["Ir", "8e", 0.25, 0.25, 0], ["Ir", "8f", 0.25, 0.25, 0.25], ["B", "16m", 0, 0.1622, 0.1296]], "relaxed_in": "r²SCAN", "starting_structure": "a calculated one, made by putting other elements into a structure from the Materials Project or the Crystallography Open Database and relaxing it with the learned potential PET-OMat", "slab": {"atoms": 66, "thickness_A": 13.4, "surface_cell": {"a": 7.58, "b": 9.4, "gamma": 95.2}}}, "values": {"surface_energy_J_per_m2": 1.89, "work_function_eV": 3.22, "tensile_surface_stress_averaged_over_directions_N_per_m": 1.8, "outer_atoms_move_out_from_slab_middle_A": {"Ir": -0.23}}, "ground_state": {"method": "r²SCAN", "program": "dft", "energy_above_hull_meV_per_atom": 13, "magnetic_order": "none"}, "notes_on_the_results": {"notes": ["The cut breaks 22.5 Sr–Ir (3.13 to 3.30 Å), 11.3 Ir–B (2.14 to 2.21 Å), 11.3 Ir–Ir (2.78 to 2.88 Å), 11.3 Sr–B (3.23 Å) and 5.6 Sr–Sr (3.22 to 3.70 Å) bonds per nm², besides 5.6 Sr–B (3.42 Å) contacts, for the two new faces together.", "Another cut of this face gives 1.92 J/m², as the mean of its two sides."]}, "run_times": {"this_property": ["The learned potential PET-OMat, first guess at the structure, which DFT may not use (11 atoms): 8 s on 4 vCPUs (Intel Xeon).", "The learned potential PET-OMat, screening and relaxations of candidate slabs, 3 runs (at most 112 atoms): from 68 s (1 face) to 7.4 min (13 faces) on 16 vCPUs (AMD EPYC), summing to 10 min.", "r²SCAN relaxation in a fixed cell, 5 runs (cell with vacuum): from 30 s (22 atoms, 49 k-points, 5 steps) to 3.3 min (66 atoms, 24 k-points, 7 steps) on 16 vCPUs (Intel Xeon), summing to 9.3 min.", "r²SCAN single point, 10 runs: from 22 s (11 atoms, 1,200 k-points) to 4.0 min (66 atoms, 54 k-points, cell with vacuum) on 16 vCPUs (Intel Xeon), summing to 17 min.", "Together these used 9.8 vCPU-hours.", "These runs were for 5 cuts of its faces together."]}}